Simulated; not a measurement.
{"formula": "Cu3Ta7O19", "space_group": "P6_3/m", "property": "core-level shift in X-ray photoemission", "of": {"line": "O 1s", "reference": "IrO₂, in space group 136"}, "method": {"name": "r²SCAN without spin–orbit coupling, with a core electron taken out of one atom in a supercell of 174 atoms, and the valence electrons relaxed (ΔSCF). Our own script subtracts the reference crystal's result", "program": "VASP 6.6.1, with our DFT code and pydefect 0.10.1 for a charged supercell's images", "known_error": "In our tests on 16 lines of oxides with a gap, 11 shifts were 0.4 to 1.5 eV above the measured ones, by 1.1 on average, and the others, which were Ti's and those of the narrow-gap Bi₂O₂Se, were up to 0.8 below them."}, "notes": ["The hole leaves the supercell charged. The screening part includes a correction of +0.22 eV for its periodic images, with the electrons' permittivity of 5.9 to 6.3 that our DFT code gives in r²SCAN.", "Counted from the valence band's top, as the known error's measurements of such crystals are too, a shift tells as much of that top as of the atom's charge. Counted from the Fermi level, as most spectra are, the line would lie higher by up to that top's real distance from the conduction band. The top is r²SCAN's, whose error differs between kinds of state, so a small shift between two crystals with unlike tops may be the functional's.", "The sites of O are numbered as the structure lists them, and a value without a site is the mean over its atoms.", "A positive shift is a higher binding energy than the reference's. The initial-state part is from the level's depth in the ground state, and the screening part is positive where the hole is screened less well than in the reference. Satellites, vibrations and surfaces are left out.", "The level's depth is from the crystal's own cell, and the screening part from two runs of the supercell with the same settings, with the hole and without. There the hole's atom is a species of its own, and the others may have softer PAW files.", "The reference was calculated at its measured structure.", "The remaining notes are on the crystal's structure and ground state.", "r²SCAN binds monovalent Cu in oxides too weakly against divalent Cu and the metal, by about 0.1 eV for each Cu atom in our test against measurement. So it makes Cu₂O unstable against CuO and Cu, though the real one is stable.", "r²SCAN puts Cu's and Ag's filled d levels too high, so such a compound's gap is typically 0.8 to 1.5 eV too narrow, and can close."], "structure": {"cell": {"a": 6.229, "c": 20.213}, "sites": [["Cu", "6g", 0.5, 0, 0], ["Ta", "2b", 0, 0, 0], ["Ta", "12i", 0.0295, 0.3354, 0.1566], ["O", "4e", 0, 0, 0.1623], ["O", "4f", "1/3", "2/3", 0.1376], ["O", "6h", 0.0749, 0.362, 0.25], ["O", "12i", 0.029, 0.2773, 0.0563], ["O", "12i", 0.0855, 0.4196, 0.6543]], "relaxed_in": "r²SCAN", "starting_structure": "a calculated one from the Materials Project"}, "values": {"binding_energy_from_the_valence_band_top_eV": 529.86, "binding_energy_shift_eV": -0.14, "initial_state_part_eV": -1.42, "screening_part_eV": 1.28, "binding_energy_from_the_valence_band_top_by_site_eV": {"O1": 529.92, "O2": 530.12, "O3": 529.73, "O4": 530.11, "O5": 529.57}, "binding_energy_shift_by_site_eV": {"O1": -0.08, "O2": 0.12, "O3": -0.27, "O4": 0.11, "O5": -0.43}, "initial_state_part_by_site_eV": {"O1": -1.59, "O2": -1.34, "O3": -1.53, "O4": -1.11, "O5": -1.64}, "screening_part_by_site_eV": {"O1": 1.5, "O2": 1.46, "O3": 1.25, "O4": 1.22, "O5": 1.2}, "counted_from": "the valence band's top", "reference_counted_from": "the Fermi level"}, "ground_state": {"method": "r²SCAN", "program": "our DFT code", "energy_above_hull_meV_per_atom": 20, "magnetic_order": "none"}, "run_times": {"this_property": ["Our DFT code, r²SCAN DFPT permittivity and Born charges with their ground state (58 atoms, 50 k-points, further k-points of its own for the field's response): 2.8 min on 16 vCPUs (AMD EPYC).", "pydefect, image-charge correction: 2 s on 4 vCPUs (AMD EPYC).", "Its runs, timed or not, include those on its reference."]}}